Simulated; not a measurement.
{"formula": "Cs2NbSeBr5", "space_group": "I4mm", "property": "spin–orbit splittings at the band edges", "method": {"name": "r²SCAN with spin–orbit coupling", "program": "dft", "known_error": "In our tests on 11 semiconductors with no atom heavier than tellurium, r²SCAN's split-off energies were typically 5% under the measured ones (in Carrier and Wei, arXiv:cond-mat/0403409), while its gaps are usually too narrow, and its spin splittings have had only one test against measurement (Sakano et al., arXiv:1205.3005)."}, "notes": ["The bands, and so the gap, were made self-consistent with spin–orbit coupling, with no atom moved.", "Coordinates of k are in the reciprocal axes of the conventional cell.", "The remaining notes are on the crystal's structure and ground state.", "The gap of a halide in r²SCAN+rVV10 is typically 25 to 35% too narrow, by our tests."], "values": {"r²SCAN_gap_without_the_coupling_eV": 1.47, "r²SCAN_gap_with_the_coupling_eV": 1.39, "valence_top_at": "Γ", "conduction_bottom_at": "zone-boundary point k = (0, 0, 1)", "valence_spin_splitting_meV": 0, "valence_spin_splitting_coefficient_α_eV_Å": "under 0.05", "conduction_spin_splitting_meV": 0, "conduction_spin_splitting_coefficient_α_eV_Å": "under 0.05"}, "structure": {"cell": {"a": 7.501, "c": 10.771}, "sites": [["Cs", "4b", 0, 0.5, 0], ["Nb", "2a", 0, 0, 0.2256], ["Se", "2a", 0, 0, 0.01], ["Br", "2a", 0, 0, 0.4842], ["Br", "8c", 0.2419, 0.2419, 0.2512]], "relaxed_in": "r²SCAN+rVV10", "starting_structure": "a calculated one from the Alexandria database"}, "ground_state": {"method": "r²SCAN+rVV10", "program": "dft", "energy_above_hull_meV_per_atom": 0, "magnetic_order": "none"}, "notes_on_the_results": {"notes": ["Without the coupling, the valence edge at Γ has three levels within 114 meV. With it, the second pair of levels there lies 90 meV lower than the first, and the third 156 meV lower. The closest fit to one threefold level has a split-off energy of 79 meV. That doesn't count as a value, since the fit misses one of the levels by 33 meV.", "Without the coupling, the conduction edge isn't a threefold level that lies clear of the other bands, so it gets no split-off energy.", "Spins at the valence edge: the band's two branches lie within 1 meV of each other. Near Γ they have no splitting that is linear in k, or one with a coefficient under 0.05 eV Å.", "Spins at the conduction edge: the band's two branches lie within 1 meV of each other. Near the zone-boundary point k = (0, 0, 1) they have no splitting that is linear in k, or one with a coefficient under 0.05 eV Å. The fit gives about 0.012, which is too small to be resolved here."]}, "run_times": {"this_property": ["r²SCAN single point, 2 runs (9 atoms): 6 s (3×3×3 k-mesh) and 10 s (5×5×5 k-mesh) on 4 vCPUs (AMD EPYC).", "r²SCAN single point with band energies, 2 runs (9 atoms, 3×3×3 k-mesh): 7 s (bands at 6 k-points) and 14 s (bands at 43 k-points) on 4 vCPUs (AMD EPYC).", "r²SCAN+SOC single point with band energies (9 atoms, 3×3×3 k-mesh, with a search for the band edges over many further k-points): 33 s on 16 vCPUs (Intel Xeon).", "Together these used 11 vCPU-minutes."]}}